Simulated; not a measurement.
{"material": "amorphous InGaZnO₄", "defect": "Ni in place of Ga", "method": "These results are calculated by density functional theory, in the hybrid HSE06 unless a key names another functional. The film is modelled by 6 periodic cells, with no surface, which were chosen from 8 for a low energy and a wide gap. First the learned potential PET-MAD-S 1.6 quenched them from the melt at about 60 K/ps, with springs to keep hot anions from pairing. r²SCAN then aged each by keeping whichever of over 100 local disturbances lowered it, and r²SCAN+rVV10 relaxed it to zero stress. Plain r²SCAN then relaxed its atoms once more. Each site is a random Ga atom of a cell. The film only relaxes about the defect, and isn't melted or annealed with it, so an impurity that was there during growth may be bonded otherwise. Our plane-wave PAW DFT code relaxed each charge at fixed volume and spin, first in r²SCAN (500 eV) from distorted starts and from the neighbouring charges' structures, and then in HSE06 (450 eV) from the best of those, at the k-point (¼, ¼, ¼), with Γ too for the band edges. Spin–orbit coupling and zero-point motion are left out. Charged cells have Kumagai and Oba's correction, and vertical levels that of Gake et al., both in our own code, with the film's dielectric constants from perturbation theory in r²SCAN, at Γ in one to three of its cells.", "known_error": "In our tests, mostly on vacancies, H and main-group guests in oxides and nitrides, a site's thermodynamic level in HSE06 moved by 0.05 eV in VASP at the same structures (root mean square), by 0.2 in a cell four times as large, and by 0.2 with 60% more starts, which moved a mean of six sites by 0.1. Most hardly moved, and a few by 1 eV or more. Those starts moved HSE06's vertical levels by 0.4 eV, and formation energies in both HSE06 and r²SCAN by 0.2, apart from two sites in Si₃N₄. Where we compared them, HSE06's gaps of such cells lay from about 1.5 eV under measured ones (SiO₂ and AlN) to about 1 over (Nb₂O₅), so whether a level near an edge is in a real film's gap isn't settled.", "check_against_measurements": "In HSE06, eleven vertical levels in amorphous oxides were 0.9 eV from measured absorption, photoemission and detrapping energies (root mean square), which misses our bar of 0.6, though an absorption also has the attraction that these leave out. The error in a change was 1.2 eV, against 2.1 for predicting none. HSE06's thermodynamic levels in two silicate glasses failed against redox potentials in melts: under 80% of pairs were in order, and changes were worse than predicting none. A melt compensates each charge and these cells don't, and the errors follow the defect's charge, by about 1 eV for each unit.", "definitions": "A level is the Fermi level at which two relaxed charges are equal in energy, whatever barrier lies between them. A vertical level keeps the atoms of its first charge, and has no attraction between electron and hole. Each method's edges are its own highest filled and lowest empty levels of the same cell with nothing added. They can be tail states, and they and the film's own traps can lie on the miscoordinated atoms that a fast quench leaves. U is the level at which a charge gains an electron less that at which it loses one. It is given only at sites where every carrier is on or beside the defect, and the spin on the Ni changes in both steps with no bond between anions made or broken, so its mean needn't be the difference of the mean levels. A carrier counts as spread if under about half of it lies in a sphere of 15 atoms' volume. So small a cell can't hold a shallow, hydrogen-like state. A state with no unpaired electron is spin-restricted. Each method has its own state of each charge, which is the lowest that it found, except that one with a spread carrier has to be 0.7 eV lower to count, and one with a carrier trapped elsewhere 0.5 eV. Charges that weren't tried can be lower, as the film itself can trap further carriers. A bond is any contact within 0.45 Å of the covalent radii's sum that no third atom bridges at over 80°. Formation energies have the Fermi level at the method's own valence edge, and exchange atoms with fcc Ni and α-Ga. They leave out what the glass itself gained, where undoing the defect shows a gain. If the Ni held all the change, its formal valence would be the charge plus 3. An atom's spin or share is that in its Voronoi cell.", "charges_tried": ["+1", "0", "−1", "−2"], "site": "5 of 6", "place_angstrom": [0.6, 0.94, 1.08], "bonds_of_the_Ga_that_was_there_in_r2scan": "O at 1.80, O at 1.83, O at 1.88, O at 1.89 Å", "the_host_cells_atoms_by_number_of_bonds_in_r2scan": {"Ga": {"4": 8, "5": 6, "6": 1}, "In": {"5": 9, "6": 6}, "O": {"3": 26, "4": 33, "5": 1}, "Zn": {"4": 9, "5": 6}}, "structure_before_relaxing_made_from_the_r2scan_host": {"lattice_angstrom": [[10.6, -0.059, 0.395], [-0.066, 11.175, 0.141], [0.393, 0.138, 10.858]], "positions_angstrom": {"Ga1": [1.38, 1.58, 4.5], "Ga2": [7.53, 7.0, 7.79], "Ga3": [9.62, 3.79, 11.62], "Ga4": [6.83, 8.03, 1.94], "Ga5": [9.24, 5.79, 5.77], "Ga6": [1.79, 3.6, 10.09], "Ga7": [7.7, 9.01, 9.91], "Ga8": [8.9, 9.95, 2.84], "Ga9": [10.63, 9.94, 10.48], "Ga10": [6.16, 10.02, 4.34], "Ga11": [10.18, 0.3, 7.82], "Ga12": [4.55, 5.73, 8.02], "Ga13": [3.79, 7.86, 2.95], "Ga14": [2.96, 10.73, 3.1], "In15": [4.74, 8.88, 8.29], "In16": [4.04, 1.18, 6.01], "In17": [5.61, 6.95, 5.17], "In18": [6.97, 5.19, 2.85], "In19": [2.23, 6.42, 6.03], "In20": [8.05, 1.34, 9.71], "In21": [6.56, 4.03, 5.97], "In22": [4.73, 2.64, 8.94], "In23": [10.04, 5.07, 8.82], "In24": [2.7, 0.05, 8.93], "In25": [8.59, 1.82, 3.44], "In26": [10.65, 8.45, 7.77], "In27": [0.81, 7.82, 3.64], "In28": [9.82, 7.12, 0.9], "In29": [0.23, 4.5, 3.02], "O30": [0.6, 2.84, 11.37], "O31": [8.21, 6.08, 9.19], "O32": [2.21, 4.14, 2.46], "O33": [0.51, 6.43, 2.05], "O34": [2.48, 11.25, 4.87], "O35": [0.88, 3.6, 8.49], "O36": [1.32, 8.24, 10.39], "O37": [10.33, 5.34, 10.89], "O38": [8.12, 6.76, 2.06], "O39": [5.58, 7.15, 3.04], "O40": [2.74, 2.77, 5.14], "O41": [0.54, 1.57, 6.31], "O42": [2.83, 6.67, 3.99], "O43": [5.39, 4.55, 9.18], "O44": [3.86, 10.44, 7.25], "O45": [8.47, 1.33, 7.61], "O46": [1.84, 1.09, 2.49], "O47": [6.68, 8.7, 5.5], "O48": [3.15, 2.37, 10.46], "O49": [8.86, 3.96, 2.55], "O50": [7.97, 11.05, 4.67], "O51": [1.2, -0.35, -0.07], "O52": [6.78, 8.56, 8.34], "O53": [3.13, 1.77, 7.86], "O54": [9.65, 8.81, 4.06], "O55": [5.58, 0.54, 4.77], "O56": [8.51, 3.34, 10.25], "O57": [6.19, 5.92, 7.02], "O58": [2.16, 9.14, 2.52], "O59": [5.65, 2.38, 6.96], "O60": [4.06, 10.01, 10.06], "O61": [4.07, 7.58, 6.56], "O62": [4.29, 9.35, 4.07], "O63": [10.51, 2.56, 4.36], "O64": [3.48, 7.29, 1.2], "O65": [7.12, 10.67, 10.28], "O66": [7.86, 2.65, 5.19], "O67": [10.95, 5.73, 5.14], "O68": [5.98, 4.92, 0.96], "O69": [9.68, 0.44, 2.34], "O70": [9.35, 9.18, 1.2], "O71": [4.34, 11.2, 1.99], "O72": [1.4, 8.38, 5.66], "O73": [4.21, 7.08, 9.25], "O74": [0.95, 6.62, 7.83], "O75": [9.0, 7.33, 6.73], "O76": [7.11, 1.85, 1.99], "O77": [5.32, 4.84, 4.45], "O78": [6.61, 8.07, 11.09], "O79": [1.01, 10.21, 8.31], "O80": [9.51, 10.02, 7.08], "O81": [9.87, 11.61, 9.85], "O82": [7.02, 9.69, 2.68], "O83": [9.47, 8.56, 9.65], "O84": [2.6, 5.19, 10.42], "O85": [4.55, 2.83, 2.53], "O86": [6.02, 1.85, 10.33], "O87": [9.13, 4.42, 7.02], "O88": [7.72, 5.6, 4.8], "O89": [3.25, 4.88, 7.04], "Zn90": [2.38, 8.95, 0.52], "Zn91": [7.26, 0.97, 6.08], "Zn92": [7.14, 4.77, 10.0], "Zn93": [3.66, 4.05, 3.83], "Zn94": [3.07, 9.4, 5.75], "Zn95": [8.57, 9.28, 5.63], "Zn96": [1.99, 3.18, 6.99], "Zn97": [5.28, 6.62, 10.97], "Zn98": [5.12, -0.26, 0.12], "Zn99": [5.55, 1.21, 2.92], "Zn100": [2.28, 5.76, 1.36], "Zn101": [5.82, 2.95, 1.01], "Zn102": [2.97, 2.49, 1.53], "Zn103": [9.54, 2.65, 6.36], "Zn104": [2.14, 6.77, 9.43], "Ni105": [0.6, 0.94, 1.08]}}, "gap_in_hse06_ev": 2.5, "gap_in_r2scan_ev": 1.34, "levels": [{"charges": "+1/0", "above_valence_edge_in_hse06_ev": 0.1, "below_conduction_edge_in_hse06_ev": 2.4, "above_valence_edge_in_r2scan_ev": 0.01}, {"charges": "0/−1", "above_valence_edge_in_hse06_ev": 1.31, "below_conduction_edge_in_hse06_ev": 1.2, "above_valence_edge_in_r2scan_ev": 0.87}, {"charges": "−1/−2", "above_valence_edge_in_hse06_ev": null, "below_conduction_edge_in_hse06_ev": null, "notes_on_hse06": ["Here there is no value, as a carrier is spread over the cell at charge −2."]}], "vertical_levels": [{"from_charge": "+1", "to_charge": "0", "above_valence_edge_in_hse06_ev": 1.93, "below_conduction_edge_in_hse06_ev": 0.57}, {"from_charge": "0", "to_charge": "−1", "above_valence_edge_in_hse06_ev": 2.46, "below_conduction_edge_in_hse06_ev": 0.04}, {"from_charge": "−1", "to_charge": "0", "above_valence_edge_in_hse06_ev": 0.26, "below_conduction_edge_in_hse06_ev": 2.25}], "u_by_charge_in_hse06_ev": {"0": 1.21}, "states_in_hse06": [{"charge": "+1", "unpaired_electrons": 0, "carriers": "on or beside the defect", "lowest_of_the_charges_tried_at_fermi_levels": "below 0.10 eV", "formation_energy_in_r2scan_ev": 3.4, "correction_included_in_hse06_ev": 0.18, "bonds_of_the_added_Ni": "O at 1.84, O at 1.85, O at 1.89, O at 1.91, O at 1.91, O at 1.94 Å", "other_minima": [{"uncorrected_energy_over_this_in_hse06_ev": -0.27, "unpaired_electrons": 4, "carriers": "some trapped elsewhere in the film"}, {"uncorrected_energy_over_this_in_hse06_ev": 0.27, "unpaired_electrons": 2}, {"uncorrected_energy_over_this_in_hse06_ev": 0.28, "unpaired_electrons": 0}], "unpaired_electrons_tried_in_either_method": [0, 2, 4], "starts": {"HSE06": 4, "r²SCAN": 21}, "largest_force_ev_per_angstrom": 0.01, "relaxed_positions_of_atoms_that_moved_over_0.15_angstrom": {"Ga3": [9.39, 3.87, 11.73], "Ga6": [1.43, 3.63, 10.18], "Ga8": [9.02, 9.89, 2.72], "Ga11": [10.34, 0.33, 7.64], "Ga14": [2.65, 10.81, 2.81], "In20": [8.22, 1.31, 10.08], "In21": [6.69, 4.08, 5.88], "In22": [5.06, 2.62, 8.69], "In24": [2.63, 0.25, 9.18], "O30": [0.37, 2.99, 11.66], "O34": [2.4, 11.24, 4.63], "O40": [2.86, 2.67, 5.15], "O41": [0.66, 1.72, 6.32], "O45": [8.7, 1.17, 7.96], "O46": [1.61, 1.09, 2.25], "O47": [6.82, 8.71, 5.6], "O48": [2.27, 1.92, 10.58], "O49": [8.7, 3.99, 2.66], "O50": [7.93, 11.14, 4.88], "O51": [1.15, -0.61, 0.23], "O53": [3.33, 1.8, 7.94], "O55": [5.45, 0.49, 4.57], "O56": [8.33, 3.37, 10.34], "O59": [5.86, 2.26, 6.81], "O61": [4.12, 7.4, 6.68], "O62": [4.47, 9.04, 4.29], "O65": [7.18, 10.72, 10.41], "O66": [8.03, 2.66, 5.28], "O70": [9.19, 9.04, 1.1], "O71": [4.24, 10.95, 1.93], "O79": [0.89, 10.55, 8.46], "O80": [9.94, 10.1, 6.73], "O81": [10.15, 11.9, 10.73], "O82": [7.12, 9.68, 2.81], "O83": [9.42, 8.94, 9.43], "O84": [2.56, 5.01, 10.48], "O85": [4.43, 2.69, 2.32], "Zn91": [7.5, 1.05, 6.32], "Zn92": [7.11, 4.91, 9.95], "Zn93": [3.74, 3.9, 3.78], "Zn94": [3.02, 9.48, 5.57], "Zn95": [8.69, 9.32, 5.55], "Zn96": [2.1, 3.18, 7.1], "Zn99": [5.45, 1.07, 2.73], "Zn102": [2.75, 2.49, 1.49], "Zn103": [9.74, 2.84, 6.29], "Ni105": [0.44, 1.0, 0.74]}}, {"charge": "0", "unpaired_electrons": 3, "carriers": "on or beside the defect", "lowest_of_the_charges_tried_at_fermi_levels": "above 0.10 eV and below 1.31 eV", "formation_energy_in_r2scan_ev": 3.4, "bonds_of_the_added_Ni": "O at 1.80, O at 1.82, O at 1.87, O at 1.90 Å", "atoms_with_most_spin": [{"atom": "Ni105", "spin": 2.14}, {"atom": "O51", "spin": 0.22, "from_the_added_atom_angstrom": 1.8, "bonds": "Ni at 1.82, Ga at 1.98, In at 2.17, Zn at 2.33 Å"}, {"atom": "O69", "spin": 0.2, "from_the_added_atom_angstrom": 1.8, "bonds": "Ni at 1.80, Ga at 1.84, In at 2.08 Å"}, {"atom": "O46", "spin": 0.19, "from_the_added_atom_angstrom": 1.9, "bonds": "Ni at 1.87, Ga at 1.98, Zn at 2.03, Ga at 2.15 Å"}], "other_minima": [{"uncorrected_energy_over_this_in_hse06_ev": 0.23, "unpaired_electrons": 1}, {"uncorrected_energy_over_this_in_hse06_ev": 0.39, "unpaired_electrons": 3}], "unpaired_electrons_tried_in_either_method": [1, 3], "starts": {"HSE06": 3, "r²SCAN": 18}, "largest_force_ev_per_angstrom": 0.019}, {"charge": "−1", "unpaired_electrons": 2, "carriers": "on or beside the defect", "lowest_of_the_charges_tried_at_fermi_levels": "above 1.31 eV", "formation_energy_in_r2scan_ev": 4.27, "correction_included_in_hse06_ev": 0.11, "bonds_of_the_added_Ni": "O at 1.91, O at 1.93, O at 1.99, O at 2.01 Å", "atoms_with_most_spin": [{"atom": "Ni105", "spin": 1.77}], "other_minima": [{"uncorrected_energy_over_this_in_hse06_ev": 0.21, "unpaired_electrons": 2}], "unpaired_electrons_tried_in_either_method": [0, 2], "starts": {"HSE06": 2, "r²SCAN": 13}, "largest_force_ev_per_angstrom": 0.019, "relaxed_positions_of_atoms_that_moved_over_0.15_angstrom": {"O30": [0.6, 3.05, 11.5], "O51": [1.28, -0.49, -0.1]}}, {"charge": "−2", "unpaired_electrons": 3, "carriers": "some spread over the cell", "bonds_of_the_added_Ni": "O at 1.91, O at 1.93, O at 1.99, O at 2.01 Å", "atoms_with_most_spin": [{"atom": "Ni105", "spin": 1.78}], "other_minima": [{"uncorrected_energy_over_this_in_hse06_ev": 0.0, "unpaired_electrons": 1}, {"uncorrected_energy_over_this_in_hse06_ev": 0.23, "unpaired_electrons": 1}], "unpaired_electrons_tried_in_either_method": [1, 3], "starts": {"HSE06": 5, "r²SCAN": 14}, "largest_force_ev_per_angstrom": 0.01, "relaxed_positions_of_atoms_that_moved_over_0.15_angstrom": {"O30": [0.6, 3.04, 11.5], "O50": [7.9, 11.08, 4.8], "O51": [1.29, -0.5, -0.09]}}]}